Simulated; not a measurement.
{"formula": "Ba3MoO6", "space_group": "P2_1/c", "property": "relaxed structure and formation energy", "method": {"name": "r²SCAN", "program": "our DFT code", "known_error": "On oxides and halides in our tests, it missed measured formation enthalpies by 0.07 eV per atom and volumes by 1% on average. Its competing phases and elements may have used any of our builds. Put on one zero, their energies agreed within 0.13 meV per atom in nine of ten, but about one magnetic run in fifty ended in another state."}, "notes": ["A learned potential took the relaxation's first steps, and DFT finished it. No distortion of lower symmetry was looked for, except any that an order of spins or orbitals brings, so the crystal may be unstable against one.", "The hull is built from a list of measured and predicted phases of these elements, in the same method. Most of those were relaxed by a learned potential and then loosely by DFT, which in a few left the potential's cell as it was.", "In our tests the cohesive energies of 22 transition metals missed by 0.4 eV per atom on average, and a compound carries its elements' errors in proportion.", "A label such as Ba1 counts that element's sites, in the structure's order.", "The formation energy is relative to bcc Ba, bcc Mo and O₂ molecules.", "The gap in r²SCAN is typically 20 to 30% too narrow, by our tests."], "structure": {"cell": {"a": 6.138, "b": 6.291, "c": 10.621, "beta": 124.56}, "sites": [["Ba", "2a", 0, 0, 0], ["Ba", "4e", 0.259, 0.0399, 0.7477], ["Mo", "2d", 0.5, 0, 0.5], ["O", "4e", 0.2007, 0.0384, 0.2911], ["O", "4e", 0.2896, 0.6749, 0.0413], ["O", "4e", 0.3901, 0.251, 0.0583]], "relaxed_in": "r²SCAN", "before_relaxation": {"source": "a calculated one from the Alexandria database", "space_group": "P2_1/c", "cell": {"a": 6.21, "b": 6.396, "c": 10.774, "beta": 124.54}, "sites": [["Ba", "2a", 0, 0, 0], ["Ba", "4e", 0.2595, 0.0418, 0.7473], ["Mo", "2d", 0.5, 0, 0.5], ["O", "4e", 0.1989, 0.0404, 0.2906], ["O", "4e", 0.2875, 0.6741, 0.0413], ["O", "4e", 0.3919, 0.2498, 0.0595]]}}, "values": {"formation_energy_eV_per_atom": -2.787, "energy_above_hull_meV_per_atom": 23, "cohesive_energy_eV_per_atom": 5.67, "band_gap_eV": 2.56, "gap_is_direct": false, "least_direct_gap_eV": 2.68, "density_g_per_cm3": 5.94, "volume_Å3_per_atom": 16.89, "magnetic_order": "none", "dimensions_of_bonding": 3, "is_polar": false, "nearest_neighbours_Å": {"Mo–O": 1.93, "Ba–O": 2.58}, "neighbours": {"Ba1": "6 O (2 at 2.58, 2 at 2.61 and 2 at 2.63 Å) [BaO₆ octahedron, angles 85 to 95°]", "Ba2": "8 O at 2.66 to 3.21 Å [1 more O at 3.60 Å]", "Mo": "6 O (4 at 1.93 and 2 at 1.94 Å) [MoO₆ octahedron]", "O1": "1 Mo at 1.93 Å and 3 Ba (1 at 2.61, 1 at 2.66 and 1 at 2.75 Å)", "O2": "1 Mo at 1.93 Å and 4 Ba at 2.58 to 3.12 Å", "O3": "1 Mo at 1.94 Å and 4 Ba at 2.63 to 3.21 Å"}, "shortest_distances_of_other_pairs_Å": {"Ba–Ba": 3.62, "Ba–Mo": 3.64}, "lowest_mixture_of_other_formulas": [{"formula": "Ba2MoO5", "space_group": "Pna2_1", "share_of_atoms": 0.8, "formation_energy_eV_per_atom": -2.823, "structure_is_by_analogy": true}, {"formula": "BaO", "space_group": "Fm-3m", "share_of_atoms": 0.2, "formation_energy_eV_per_atom": -2.759, "structure_is_from": "the Materials Project"}], "energy_above_that_mixture_meV_per_atom": 23}, "notes_on_the_results": {"notes": ["Through its 6 O, Ba1 shares faces with 2 Ba, edges with 4 Ba, and corners with 2 Ba (Ba–O–Ba 100°) and 6 Mo. Through its 8 O, Ba2 shares faces with 1 Ba and 1 Mo, edges with 6 Ba and 2 Mo, and corners with 7 Ba and 1 Mo. Through its 6 O, Mo shares faces with 2 Ba, edges with 4 Ba, and corners with 8 Ba.", "An estimate puts this formula's other structure higher. It rests on a stored DFT result in VASP's r²SCAN, shifted by a fit to the scale of our DFT code's r²SCAN. Only the shift depends on a structure that a learned potential relaxed. The nearest is in space group Fm-3m, and is estimated to lie about 75 meV per atom higher.", "The relaxed crystal is itself among the listed phases, one from Alexandria.", "No moments survive from a start with parallel spins.", "The band gap is indirect, from a point near k = (0.07, 0.43, −0.44) to Γ. The least direct gap lies at Γ. Here k is in the reciprocal axes of the conventional cell."]}, "run_times": {"relaxation_and_ground_state": ["The learned potential PET-MAD, first guess at the structure, which DFT may not use (20 atoms): 12 s on 4 vCPUs (AMD EPYC).", "Our DFT code, r²SCAN single point, 2 runs (20 atoms): 17 s (120 k-points) and 18 s (36 k-points, spin-polarised) on 4 vCPUs (Intel Xeon 6975P-C).", "Our DFT code, r²SCAN relaxation (20 atoms, 36 k-points, 4 steps): 20 s on 4 vCPUs (Intel Xeon Platinum 8375C).", "Our DFT code, r²SCAN single point with band energies, 2 runs (20 atoms, 36 k-points): 17 s (bands at 40 k-points) and 35 s (bands at 85 k-points) on 4 vCPUs (Intel Xeon 6975P-C).", "Our DFT code, r²SCAN single point with band energies (20 atoms, 36 k-points, bands at 15 k-points): 5 s on 16 vCPUs (Intel Xeon).", "Together these used 9.3 vCPU-minutes."]}}